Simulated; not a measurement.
{"formula": "TaNb14Pd", "space_group": "Cmmm", "property": "relaxed structure and formation energy", "method": {"name": "r²SCAN", "program": "dft", "known_error": "On alloys and other crystals with few anions or none in our tests, it missed measured formation enthalpies by 0.05 eV per atom and volumes by 1.5% on average. Its competing phases and elements may have used any of our builds. Put on one zero, their energies agreed within 0.13 meV per atom in nine of ten, but about one magnetic run in fifty ended in another state."}, "notes": ["A learned potential took the relaxation's first steps, and DFT finished it. No distortion of lower symmetry was looked for, except any that an order of spins or orbitals brings, so the crystal may be unstable against one.", "The values with spin–orbit coupling rest on a further run, with no atom moved. All the others leave it out.", "The hull is built from a list of measured and predicted phases of these elements, in the same method. Most of those were relaxed by a learned potential and then loosely by DFT, which in a few left the potential's cell as it was.", "In our tests the cohesive energies of 22 transition metals missed by 0.4 eV per atom on average, and a compound carries its elements' errors in proportion.", "The states at the Fermi level are averaged over about 0.1 eV.", "A label such as Nb1 counts that element's sites, in the structure's order.", "The formation energy is relative to bcc Ta, bcc Nb and fcc Pd (ferromagnetic in r²SCAN, unlike the real metal; the moments lower that metal by about 10 meV per Pd atom).", "Our list of phases has no other structure of this formula, so none was compared."], "structure": {"cell": {"a": 6.578, "b": 9.46, "c": 9.133}, "sites": [["Ta", "2a", 0, 0, 0], ["Nb", "2c", 0.5, 0, 0.5], ["Nb", "2d", 0, 0, 0.5], ["Nb", "4e", 0.25, 0.25, 0], ["Nb", "4f", 0.25, 0.25, 0.5], ["Nb", "8n", 0, 0.2498, 0.2465], ["Nb", "8o", 0.2465, 0, 0.2506], ["Pd", "2b", 0.5, 0, 0]], "relaxed_in": "r²SCAN", "before_relaxation": {"source": "a calculated one from the Alexandria database", "space_group": "Cmmm", "cell": {"a": 6.615, "b": 9.532, "c": 9.162}, "sites": [["Ta", "2a", 0, 0, 0], ["Nb", "2c", 0.5, 0, 0.5], ["Nb", "2d", 0, 0, 0.5], ["Nb", "4e", 0.25, 0.25, 0], ["Nb", "4f", 0.25, 0.25, 0.5], ["Nb", "8n", 0, 0.25, 0.2465], ["Nb", "8o", 0.2463, 0, 0.2511], ["Pd", "2b", 0.5, 0, 0]]}}, "values": {"formation_energy_eV_per_atom": -0.041, "energy_above_hull_meV_per_atom": 21, "cohesive_energy_eV_per_atom": 6.42, "band_gap_eV": 0.0, "states_at_fermi_level_per_eV_per_atom": 1.07, "unenhanced_sommerfeld_coefficient_mJ_per_K2_per_mol_of_atoms": 2.52, "density_g_per_cm3": 9.28, "volume_Å3_per_atom": 17.76, "magnetic_order": "none", "formation_energy_with_spin_orbit_eV_per_atom": -0.041, "band_gap_with_spin_orbit_eV": 0.0, "states_at_fermi_level_with_spin_orbit_per_eV_per_atom": 1.07, "dimensions_of_bonding": 3, "is_polar": false, "nearest_neighbours_Å": {"Nb–Nb": 2.79, "Ta–Nb": 2.8, "Nb–Pd": 2.83}, "neighbours": {"Ta": "12 Nb (4 at 2.80, 4 at 2.88 and 4 at 3.26 Å) and 2 Pd at 3.29 Å", "Nb1, Nb2 and Nb4": "14 Nb (8 at 2.80 to 2.88 and 6 at 3.28 to 3.31 Å)", "Nb3": "10 Nb (4 at 2.79 and 6 at 3.29 Å), 2 Ta at 2.88 Å and 2 Pd at 2.88 Å", "Nb5": "12 Nb (8 at 2.79 to 2.90 and 4 at 3.29 to 3.31 Å), 1 Ta at 3.26 Å and 1 Pd at 3.27 Å", "Nb6": "12 Nb (6 at 2.80 to 2.90 and 6 at 3.24 to 3.33 Å), 1 Ta at 2.80 Å and 1 Pd at 2.83 Å", "Pd": "12 Nb (4 at 2.83, 4 at 2.88 and 4 at 3.27 Å) and 2 Ta at 3.29 Å"}, "lowest_mixture_of_other_formulas": [{"formula": "Nb15Pd", "space_group": "Pm-3m", "share_of_atoms": 0.909, "formation_energy_eV_per_atom": -0.062, "structure_is_from": "our own calculations"}, {"formula": "Ta4Nb4Pd", "space_group": "I4/mmm", "share_of_atoms": 0.051, "formation_energy_eV_per_atom": -0.109, "structure_is_by_analogy": true}, {"formula": "Ta", "space_group": "P-42_1m", "share_of_atoms": 0.04, "formation_energy_eV_per_atom": -0.01, "lies_below_the_elements_reference": true, "structure_is_from": "the Materials Project"}], "energy_above_that_mixture_meV_per_atom": 21}, "notes_on_the_results": {"notes": ["The relaxed crystal is itself among the listed phases, one from Alexandria.", "No lower state came from starting with parallel or opposed spins."]}, "run_times": {"relaxation_and_ground_state": ["The learned potential PET-MAD, first guess at the structure, which DFT may not use (16 atoms): 12 s on 4 vCPUs (AMD EPYC).", "r²SCAN single point, 2 runs (16 atoms): 15 s (144 k-points, light settings) and 20 s (32 k-points, spin-polarised) on 4 vCPUs (AMD EPYC).", "r²SCAN single point, 22 runs (16 atoms): from 10 s to 34 s (both of those: 144 k-points, spin-polarised, light settings) on 16 vCPUs, summing to 5.3 min.", "r²SCAN relaxation, 2 runs (16 atoms): 10 s (144 k-points, 7 steps) and 33 s (768 k-points, 4 steps) on 16 vCPUs (AMD EPYC).", "r²SCAN single point with band energies (16 atoms, 180 k-points, bands at 140 k-points): 22 s on 16 vCPUs (AMD EPYC).", "r²SCAN single point with density of states (16 atoms, 90 k-points, 720-point k-mesh for the density of states): 19 s on 16 vCPUs (AMD EPYC).", "r²SCAN+SOC single point with density of states (16 atoms, 90 k-points, 720-point k-mesh for the density of states): 63 s on 16 vCPUs (AMD EPYC).", "Together these used 2.1 vCPU-hours."]}}